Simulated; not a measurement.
{"material": "amorphous SiO₂/largely crystalline HfO₂ with an oxide layer of 75% In and 25% Mg", "family": "dipole layers between amorphous silica and largely crystalline hafnia", "design": {"dopant": "Mg", "codopant": "In", "share": 75}, "added_cations_1e14_per_cm2": {"In": 5.44, "Mg": 1.81}, "method": "Learned potentials made this structure. NEP89 quenched the two films, and PET-MAD relaxed them, and then, with every mass set to 25 u, melted the middle of the stack at 5000 K, held it at 3200 K for 4.5 ps, cooled it to 1400 K in 9 ps and then to 100 K, and relaxed it. r²SCAN at 500 eV (PAW, Γ point, dipole correction) then relaxed it for up to 12 steps, towards 0.12 eV/Å. Atoms tagged 0 stayed where the potentials put them, and those tagged 2 moved as one body. The undoped stacks' and crystalline oxides' values were calculated beforehand in the DFT code, with the same PAW files. A threshold shift is the vacuum step of a blank, which is the same stack with a layer of HfO₂, less this stack's.", "check_against_measurements": "This method missed its check: for six elements, differences between mean shifts were 0.32 V off, where 0.25 was allowed and predicting no change gives 0.44. That supports a large change's direction, and not its size. The other quantities are unchecked. No measured shift was compared for In.", "limits": "There is no silicon channel, gate metal or fixed charge, and the layer was put at the interface by hand. The potentials have no explicit long-range electrostatics. PET-MAD's energies favour large dipoles more than r²SCAN's do, so it probably exaggerates differences between layers. The slab's free faces can set its gap. The melt's height is fixed by an assumed volume for each oxide, which the added thickness mostly repeats.", "note": "This is one small glass. Its step scatters from glass to glass by 0.6 to 1.2 V, depending on the layer, so only the mean of many is a prediction. A state's shares are as the DFT code divides it among the atoms, and another division would give other shares.", "zero_of_the_shifts": "The blank only adds HfO₂ to HfO₂, which should shift nothing, yet its vacuum step lies 0.26 ± 0.05 V from that of the stack with no layer, for an unknown cause. So the zero of these shifts is unsure by about that much, and those from the blank were mostly more negative than the measured ones.", "threshold_shift_of_all_cells_V": {"mean": -0.276, "standard_error": 0.065, "cells": 128, "mean_from_the_stack_with_no_layer": -0.012}, "r2SCAN": {"vacuum_step_hafnia_less_silica_eV": 0.349, "slab_gap_eV": 2.622, "highest_filled_state_shares": {"O": 0.95, "Si": 0.0, "Hf": 0.04, "In": 0.01, "Mg": 0.0}, "lowest_empty_state_shares": {"O": 0.55, "Si": 0.08, "Hf": 0.03, "In": 0.33, "Mg": 0.02}, "threshold_shift_V": -1.347, "largest_force_left_eV_per_angstrom": 0.105, "dopants": {"In": {"effective_coordination_number": 4.29, "oxygen_bond_angstrom": 2.098, "share_of_its_oxygens_on_Si": 0.5, "share_of_its_oxygens_on_Hf": 0.62}, "Mg": {"effective_coordination_number": 4.55, "oxygen_bond_angstrom": 2.049, "share_of_its_oxygens_on_Si": 0.4, "share_of_its_oxygens_on_Hf": 0.6}}, "Si_O_Si_bridges": 41, "oxygens_on_one_Si": 14, "O_O_bonds": 0}, "structure_from_the_learned_potentials": {"cell_angstrom": [10.5, 10.5, 29.0], "elements": "O O Si Si Si Si O Si O O O Si O O O O O O O O Si Si Si Si O O O O O O O Si O O O O O O Si O Si O O O Si Si Si Si O O Si Si Si O O O Si O O O O O O Si Si Si O O O O O O Hf O O O Hf O Hf O O Hf Hf O Hf O O O O Hf O Hf Hf O O O O O O O O O O O O O O O O Hf O O Hf Hf O Hf O O O O Hf Hf Hf O Hf Hf Hf Hf O O O O O O Hf O O O O Hf Hf O O Hf O O O In O In In In Mg O O Mg O O O O O In In", "tags": "0100001111100111010100100100001000100110110110111110111110110001001100001121112222212221222111221122212121111112122221121212122112112221121121211111111111111111111", "positions_angstrom": [[1.488, 1.186, 7.039], [5.084, 2.942, 11.812], [5.208, 3.607, 6.383], [2.001, 6.512, 8.604], [0.108, 1.765, 7.733], [2.524, 10.424, 6.813], [3.023, 4.451, 12.289], [10.349, 2.073, 10.934], [5.466, 5.495, 12.707], [2.847, 1.852, 12.598], [3.232, 0.941, 15.542], [10.142, 4.735, 8.033], [2.964, 9.984, 8.332], [0.869, 3.16, 11.574], [3.78, 1.3, 10.212], [7.203, 8.033, 10.602], [0.076, 7.246, 5.239], [7.077, 7.286, 13.849], [6.92, 10.474, 6.251], [7.37, 0.249, 18.068], [5.449, 0.636, 6.585], [6.545, 5.991, 6.524], [5.524, 6.864, 13.63], [3.738, 6.014, 6.248], [5.057, 3.62, 7.999], [6.774, 3.91, 9.934], [7.717, 6.801, 5.768], [5.443, 2.107, 5.906], [2.614, 6.814, 5.415], [1.752, 9.341, 5.881], [2.336, 7.136, 10.067], [5.653, 4.68, 9.062], [9.348, 0.839, 7.224], [1.266, 7.563, 7.607], [4.788, 0.176, 12.323], [9.539, 5.99, 7.212], [3.376, 6.123, 7.833], [3.529, 9.299, 14.162], [8.249, 4.237, 10.535], [9.103, 8.836, 6.354], [4.174, 1.574, 11.775], [0.196, 1.788, 9.361], [10.342, 3.314, 7.253], [8.823, 2.798, 11.12], [3.767, 9.942, 15.653], [9.23, 7.217, 6.168], [4.566, 4.506, 11.833], [3.912, 9.312, 12.64], [4.705, 5.296, 10.285], [9.17, 4.508, 9.26], [1.986, 3.232, 12.745], [4.172, 0.146, 9.21], [1.565, 7.951, 11.315], [3.876, 0.557, 18.147], [8.251, 5.411, 11.584], [0.008, 8.1, 10.99], [0.594, 6.761, 13.846], [7.96, 9.428, 8.448], [1.648, 3.232, 14.313], [10.141, 0.768, 11.825], [6.523, 4.466, 5.957], [3.907, 4.44, 5.82], [3.986, 0.092, 6.065], [7.016, 9.484, 9.842], [1.427, 7.761, 5.991], [8.323, 10.082, 7.022], [4.639, 6.765, 14.913], [4.872, 7.954, 12.447], [5.176, 6.732, 6.057], [1.083, 5.178, 8.644], [6.45, 5.825, 8.175], [5.37, 0.556, 8.204], [7.435, 1.677, 19.56], [2.082, 2.986, 19.749], [7.478, 4.252, 21.939], [0.374, 5.213, 18.14], [5.494, 9.788, 18.323], [9.157, 5.494, 20.006], [7.479, 8.033, 23.318], [0.483, 6.786, 21.736], [3.978, 4.258, 21.948], [5.729, 5.368, 22.222], [3.977, 8.036, 23.323], [9.155, 8.043, 19.81], [5.729, 0.124, 22.23], [0.479, 4.257, 21.948], [9.228, 1.487, 23.71], [5.292, 3.743, 15.904], [2.228, 1.492, 23.718], [3.978, 2.788, 23.342], [5.729, 1.489, 23.708], [0.311, 6.712, 19.582], [7.54, 6.84, 19.509], [0.483, 0.43, 18.13], [2.229, 9.184, 23.754], [2.228, 3.936, 23.761], [2.765, 8.936, 16.52], [7.311, 0.242, 10.764], [9.225, 3.932, 23.76], [0.481, 9.511, 21.938], [3.971, 1.538, 21.755], [6.007, 8.075, 19.236], [2.227, 6.741, 23.701], [0.741, 8.328, 18.446], [7.477, 1.534, 21.753], [9.155, 2.854, 19.381], [3.647, 8.644, 19.06], [5.769, 5.66, 20.145], [7.298, 5.407, 18.053], [5.658, 4.11, 17.774], [5.706, 0.374, 20.094], [3.966, 6.787, 21.737], [8.422, 1.514, 16.163], [0.48, 8.034, 23.322], [5.731, 9.18, 23.75], [2.229, 0.13, 22.235], [7.479, 9.507, 21.931], [2.275, 5.962, 19.97], [7.849, 1.528, 14.298], [3.977, 9.511, 21.938], [2.155, 9.815, 18.348], [0.478, 2.787, 23.342], [3.84, 1.915, 19.638], [9.23, 6.737, 23.69], [9.349, 9.563, 18.309], [9.228, 5.368, 22.222], [2.228, 5.374, 22.226], [4.204, 6.861, 19.644], [5.765, 2.875, 19.531], [5.732, 3.934, 23.76], [9.884, 2.955, 16.44], [2.283, 0.344, 20.15], [5.727, 6.74, 23.688], [0.48, 1.539, 21.755], [7.478, 2.785, 23.338], [9.717, 7.678, 13.811], [9.109, 0.296, 20.054], [9.227, 9.177, 23.748], [8.259, 7.936, 17.471], [9.006, 4.322, 17.96], [9.23, 0.124, 22.231], [4.166, 5.917, 17.861], [7.477, 6.78, 21.734], [0.442, 4.532, 15.514], [2.278, 4.627, 16.397], [1.166, 6.718, 15.364], [9.232, 10.293, 16.36], [3.426, 2.904, 15.88], [7.417, 2.825, 17.51], [8.382, 7.248, 15.559], [8.748, 7.336, 11.93], [3.092, 6.746, 16.215], [5.256, 7.433, 10.571], [3.814, 3.216, 18.02], [5.243, 9.691, 16.289], [2.297, 4.487, 18.463], [2.685, 9.185, 11.552], [5.215, 9.341, 9.788], [0.154, 5.225, 13.624], [9.145, 5.386, 16.047], [1.713, 7.198, 12.755], [8.186, 1.032, 12.419], [0.422, 1.784, 19.7]]}, "structure_after_r2SCAN": {"cell_angstrom": [10.5, 10.5, 29.0], "elements": "O O Si Si Si Si O Si O O O Si O O O O O O O O Si Si Si Si O O O O O O O Si O O O O O O Si O Si O O O Si Si Si Si O O Si Si Si O O O Si O O O O O O Si Si Si O O O O O O Hf O O O Hf O Hf O O Hf Hf O Hf O O O O Hf O Hf Hf O O O O O O O O O O O O O O O O Hf O O Hf Hf O Hf O O O O Hf Hf Hf O Hf Hf Hf Hf O O O O O O Hf O O O O Hf Hf O O Hf O O O In O In In In Mg O O Mg O O O O O In In", "tags": "0100001111100111010100100100001000100110110110111110111110110001001100001121112222212221222111221122212121111112122221121212122112112221121121211111111111111111111", "positions_angstrom": [[1.488, 1.186, 7.039], [4.981, 3.025, 11.779], [5.208, 3.607, 6.383], [2.001, 6.512, 8.604], [0.108, 1.765, 7.733], [2.524, 10.424, 6.813], [2.908, 4.55, 12.196], [10.285, 2.094, 10.895], [5.344, 5.604, 12.636], [2.702, 1.957, 12.442], [3.008, 1.087, 15.237], [10.142, 4.735, 8.033], [2.964, 9.984, 8.332], [0.757, 3.277, 11.414], [3.766, 1.37, 10.122], [7.124, 7.969, 10.5], [0.076, 7.246, 5.239], [6.952, 7.432, 13.674], [6.92, 10.474, 6.251], [7.082, 0.424, 17.765], [5.449, 0.636, 6.585], [6.545, 5.991, 6.524], [5.4, 6.997, 13.523], [3.738, 6.014, 6.248], [5.057, 3.62, 7.999], [6.747, 3.875, 9.908], [7.717, 6.801, 5.768], [5.443, 2.107, 5.906], [2.614, 6.814, 5.415], [1.752, 9.341, 5.881], [2.339, 7.136, 10.054], [5.653, 4.68, 9.062], [9.348, 0.839, 7.224], [1.266, 7.563, 7.607], [4.675, 0.26, 12.232], [9.539, 5.99, 7.212], [3.376, 6.123, 7.833], [3.285, 9.382, 13.956], [8.214, 4.223, 10.51], [9.103, 8.836, 6.354], [4.071, 1.665, 11.702], [0.167, 1.754, 9.346], [10.342, 3.314, 7.253], [8.748, 2.77, 11.079], [3.506, 10.088, 15.417], [9.23, 7.217, 6.168], [4.465, 4.579, 11.793], [3.78, 9.397, 12.478], [4.669, 5.314, 10.229], [9.155, 4.491, 9.243], [1.844, 3.338, 12.607], [4.172, 0.146, 9.21], [1.488, 8.024, 11.206], [3.569, 0.695, 17.859], [8.171, 5.415, 11.527], [-0.059, 8.086, 10.814], [0.435, 6.971, 13.735], [7.96, 9.428, 8.448], [1.388, 3.339, 14.132], [10.135, 0.814, 11.833], [6.523, 4.466, 5.957], [3.907, 4.44, 5.82], [3.986, 0.092, 6.065], [6.987, 9.452, 9.818], [1.427, 7.761, 5.991], [8.323, 10.082, 7.022], [4.508, 6.951, 14.798], [4.742, 8.046, 12.312], [5.176, 6.732, 6.057], [1.083, 5.178, 8.644], [6.45, 5.825, 8.175], [5.37, 0.556, 8.204], [7.111, 1.82, 19.303], [1.783, 3.121, 19.492], [7.147, 4.364, 21.651], [0.083, 5.315, 17.826], [5.184, 9.908, 18.072], [8.838, 5.61, 19.683], [7.148, 8.145, 23.03], [0.152, 6.898, 21.449], [3.648, 4.369, 21.661], [5.398, 5.48, 21.934], [3.646, 8.147, 23.036], [8.87, 8.152, 19.606], [5.398, 0.236, 21.943], [0.148, 4.368, 21.66], [8.897, 1.599, 23.423], [5.001, 3.939, 15.648], [1.896, 1.603, 23.43], [3.647, 2.899, 23.054], [5.398, 1.601, 23.42], [-0.0, 6.818, 19.304], [7.22, 6.976, 19.236], [0.136, 0.578, 17.839], [1.898, 9.296, 23.467], [1.897, 4.048, 23.473], [2.469, 9.11, 16.259], [7.309, 0.165, 10.779], [8.894, 4.044, 23.472], [0.15, 9.622, 21.65], [3.64, 1.65, 21.467], [5.684, 8.229, 19.053], [1.896, 6.853, 23.414], [0.428, 8.464, 18.198], [7.146, 1.646, 21.465], [8.837, 2.976, 19.123], [3.338, 8.776, 18.737], [5.447, 5.774, 19.845], [6.983, 5.552, 17.768], [5.364, 4.262, 17.533], [5.392, 0.504, 19.8], [3.636, 6.898, 21.45], [8.179, 1.534, 16.039], [0.149, 8.146, 23.035], [5.4, 9.292, 23.462], [1.898, 0.242, 21.948], [7.148, 9.618, 21.644], [1.956, 6.096, 19.674], [7.583, 1.561, 14.192], [3.646, 9.623, 21.65], [1.836, 9.962, 18.065], [0.147, 2.899, 23.055], [3.532, 2.04, 19.367], [8.899, 6.849, 23.402], [9.06, 9.646, 18.122], [8.898, 5.479, 21.934], [1.897, 5.486, 21.939], [3.897, 7.01, 19.387], [5.447, 3.007, 19.275], [5.401, 4.045, 23.473], [9.595, 3.08, 16.195], [1.959, 0.465, 19.854], [5.396, 6.852, 23.401], [0.149, 1.651, 21.468], [7.147, 2.897, 23.051], [9.582, 7.92, 13.645], [8.772, 0.413, 19.78], [8.896, 9.289, 23.46], [7.893, 8.049, 17.341], [8.674, 4.456, 17.695], [8.899, 0.236, 21.943], [3.906, 6.05, 17.622], [7.146, 6.892, 21.446], [0.168, 4.686, 15.348], [2.032, 4.784, 16.142], [0.924, 6.927, 15.268], [8.906, 10.224, 16.092], [3.168, 3.042, 15.642], [7.118, 2.971, 17.258], [8.217, 7.519, 15.403], [8.67, 7.341, 11.832], [2.877, 6.898, 16.0], [5.172, 7.424, 10.495], [3.514, 3.348, 17.76], [4.978, 9.81, 16.043], [2.001, 4.618, 18.202], [2.592, 9.288, 11.345], [5.189, 9.349, 9.767], [-0.024, 5.452, 13.454], [8.882, 5.589, 15.808], [1.616, 7.376, 12.69], [8.17, 0.991, 12.414], [0.113, 1.937, 19.423]]}, "run_times": ["melt and quench of 2 cells with the learned potential PET-MAD, 64 runs (163 atoms): 2,043 to 5,865 s each on 4 vCPUs (AMD EPYC, Intel Xeon).", "r²SCAN relaxation, 128 runs (163 atoms): 87 to 713 s each on 16 vCPUs (AMD EPYC, Intel Xeon).", "HSE06 single point, 4 runs (163 atoms): 634 to 851 s each on 16 vCPUs (AMD EPYC, Intel Xeon)."]}